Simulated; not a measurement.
{"formula": "SrPdF4", "space_group": "I4/mcm", "property": "electric field gradients and quadrupole couplings", "method": {"name": "r²SCAN", "program": "dft", "known_error": "In our tests on 74 crystals, 83 quadrupole couplings of various elements lay typically 10% from the measured ones, and within 25% four times in five, though small ones can be far off."}, "notes": ["The gradients are for atoms at rest. Vzz is the tensor's principal value of largest size. A coupling is the size of eQVzz/h, for the isotope's tabulated quadrupole moment Q (Stone, IAEA, INDC(NDS)-0833, 2021).", "The remaining notes are on the crystal's structure and ground state.", "In our tests on compounds of Rh, Ir, Pd, Pt or Au with oxygen or a halogen, the gap in r²SCAN was typically 30 to 50% narrower than HSE06's, which may itself be too wide."], "values": {"sites": {"Sr": {"Vzz_1e21_V_per_m2": 5.12, "asymmetry": 0.0, "Vzz_axis": "along c", "isotope": "87Sr", "quadrupole_coupling_size_MHz": 37.8, "highest_NQR_line_MHz": 6.3}, "Pd": {"Vzz_1e21_V_per_m2": null}, "F": {"Vzz_1e21_V_per_m2": 13.1, "asymmetry": 0.24}}}, "structure": {"cell": {"a": 5.827, "c": 10.678}, "sites": [["Sr", "4a", 0, 0, 0.25], ["Pd", "4d", 0, 0.5, 0], ["F", "16l", 0.1698, 0.6698, 0.1319]], "relaxed_in": "r²SCAN", "starting_structure": "a calculated one from the Materials Project"}, "ground_state": {"method": "r²SCAN", "program": "dft", "energy_above_hull_meV_per_atom": 0, "magnetic_order": "none"}, "notes_on_the_results": {"notes": ["In 10²¹ V/m², Vzz comes out as −33.2 (asymmetry 0.02) at Pd. That isn't given as a value, since it's what is left of large parts that cancel, on which our codes have disagreed."]}, "run_times": {"this_property": ["r²SCAN single point with electric field gradients (12 atoms, 200 k-points): 4 s on 4 vCPUs (AMD EPYC)."]}}